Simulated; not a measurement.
{"material": "amorphous Ta₅₀Ti₅₀ oxide", "family": "optical oxide films and glasses", "design": {"base": "Ta", "second": "Ti", "second_percent": 50, "third": null, "third_percent": 0, "fourth": null, "fourth_percent": 0}, "nominal_atomic_percent": {"O": 69.23, "Ta": 15.38, "Ti": 15.38}, "method": "One cell of this glass, which learned potentials quenched from the melt and DFT then relaxed. One cell's values scatter about the glass's. Springs kept the hot anions from pairing. So fast a quench leaves more disorder than a real glass has, and the composition may really crystallise or unmix. VASP then calculated the cells in r²SCAN+rVV10 at one k-point, without spin. A cell counts as relaxed if no force is over 0.15 eV/Å. A learned potential proposes how the ions follow a strain or a field, and directions in which it slides are pinned. That can leave one cell's modulus a fifth too high. The moduli are Voigt's averages, an upper bound. Neighbours are counted within 1.32 times the cation's usual distance to its three nearest anions, and their means are over the cations. The mean bond length averages each kind of bond's median. The formation energy is from the elements' crystals and molecules, whose runs had their own cutoff and k-meshes, with no correction. The electrons' responses are plain r²SCAN's. The spectrum is of independent electrons on a finer mesh, with the empty bands raised by HSE06's shift. Tauc's line is fitted where α is 30,000 to 200,000 per cm, and no gap is given where it ends well below the cells' lowest transitions. The index is at 633 nm, from ε∞ in a finite field, with that spectrum's dispersion.", "check_against_measurements": {"summary": "Against measurements on dense films and bulk glasses of oxides and oxynitrides, this method's mean error, and its root-mean-square error in a change, were: density 1% low and 5% (45 cases); Young's modulus 18% low and 21% (29 cases); index 1% high and 3% (34 cases); dielectric constant κ 3% low and 37% (76 cases); Tauc gap 13% low and 23% (31 cases, and 1 with no value). Over amorphous materials of all sorts, they were 1% high and 2% for 50 bond lengths, and 1% high and 13% for 53 coordination numbers. No formation energy or thermal conductivity was compared.", "properties": {"density": {"bar": "met", "least_change_taken_as_resolved": "12%"}, "Young's modulus": {"bar": "missed, with an error in a change of 21% (23% among films), against a bar of 11% and 64% for predicting no change", "least_change_taken_as_resolved": "26%"}, "refractive index": {"bar": "missed, with an error in a change of 4.1% among films, against a bar of 3.5% and 19% for predicting no change", "least_change_taken_as_resolved": "7%"}, "dielectric constant κ": {"bar": "missed, with an error in a change of 37% (45% among films), against a bar of 15% and 90% for predicting no change", "least_change_taken_as_resolved": "57%"}, "Tauc gap": {"bar": "missed, with an error in a change of 23%, against a bar of 9% and 39% for predicting no change", "least_change_taken_as_resolved": "26%"}, "mean bond length": {"bar": "missed, with an error in a change of 2.7% among films, against a bar of 2% and 22% for predicting no change", "least_change_taken_as_resolved": "4%"}, "mean coordination number": {"bar": "missed, with an error in a change of 13% (15% among films), against a bar of 10% and 69% for predicting no change", "least_change_taken_as_resolved": "17%"}}}, "atoms_in_the_cell": {"O": 72, "Ta": 16, "Ti": 16}, "density_g_per_cm3": 6.168, "youngs_modulus_gpa": 120.561, "mean_coordination": 5.75, "mean_bond_length_angstrom": 1.958, "formation_energy_ev_per_atom": -3.128, "bulk_modulus_gpa": 92.337, "shear_modulus_gpa": 47.006, "failures": [], "structure_from_the_learned_potential": {"cubic_cell_side_angstrom": 10.945, "positions_angstrom": {"O": [[5.847, 3.427, 3.043], [4.696, 4.48, 10.036], [3.017, 3.871, 5.809], [6.587, 9.455, 6.197], [1.301, 5.878, 4.893], [6.535, 0.739, 4.932], [4.731, 9.64, 8.677], [4.238, 1.713, 5.457], [9.665, 3.843, 2.511], [9.897, 3.815, 10.669], [7.654, 5.049, 8.785], [1.628, 5.716, 7.312], [0.717, 8.035, 6.564], [0.196, 9.094, 1.859], [0.048, 10.687, 7.549], [7.497, 2.05, 1.828], [10.28, 1.828, 8.653], [2.324, 1.531, 8.626], [10.385, 1.828, 5.467], [4.643, 8.416, 3.124], [4.566, 5.821, 1.764], [6.036, 3.442, 5.753], [8.694, 9.547, 1.023], [2.109, 6.025, 0.108], [4.856, 9.846, 0.607], [10.815, 5.653, 9.378], [4.569, 10.896, 3.347], [6.665, 7.622, 8.074], [6.581, 7.628, 1.465], [8.985, 10.707, 5.964], [4.344, 5.412, 4.424], [7.145, 9.414, 10.099], [1.235, 7.042, 2.933], [3.211, 2.66, 3.165], [4.284, 9.905, 5.637], [6.438, 7.71, 4.464], [2.733, 8.458, 0.927], [2.331, 9.48, 3.841], [8.75, 7.219, 10.434], [9.755, 5.971, 4.024], [6.937, 10.208, 2.777], [0.317, 8.061, 10.308], [7.197, 5.584, 3.269], [7.966, 2.27, 6.882], [8.713, 8.144, 3.324], [3.059, 7.623, 5.58], [7.365, 5.607, 6.052], [4.65, 5.805, 7.304], [8.833, 7.819, 5.989], [9.683, 4.477, 6.4], [1.991, 0.707, 5.879], [10.787, 5.907, 1.174], [4.431, 2.527, 7.868], [3.622, 2.176, 0.326], [0.626, 1.569, 2.763], [2.435, 7.92, 8.831], [2.086, 3.962, 9.554], [2.544, 0.214, 1.752], [10.294, 10.471, 10.22], [6.301, 0.604, 7.908], [0.485, 3.723, 4.313], [9.237, 0.507, 3.311], [0.941, 2.061, 0.012], [7.692, 4.801, 0.672], [8.546, 9.808, 8.217], [1.372, 3.991, 1.719], [10.052, 8.092, 8.316], [2.149, 10.359, 9.914], [10.746, 9.193, 4.618], [1.042, 3.075, 7.044], [8.206, 2.884, 4.199], [4.571, 7.377, 10.254]], "Ta": [[0.216, 5.243, 3.116], [7.695, 3.938, 2.343], [9.966, 9.246, 6.638], [0.785, 7.148, 8.453], [9.587, 9.596, 2.723], [0.588, 0.764, 9.542], [4.492, 3.445, 4.287], [3.653, 2.954, 9.627], [3.519, 9.104, 9.95], [0.735, 4.31, 10.893], [1.384, 8.031, 4.654], [8.835, 5.399, 10.179], [3.295, 5.836, 6.056], [6.589, 9.652, 8.03], [1.039, 7.563, 0.968], [2.676, 2.143, 6.831]], "Ti": [[9.137, 9.057, 9.92], [8.009, 3.749, 5.833], [3.686, 9.775, 2.082], [9.713, 1.158, 6.951], [3.27, 0.004, 4.71], [6.737, 9.296, 0.953], [4.016, 5.913, 0.055], [7.424, 0.984, 3.298], [6.496, 5.983, 7.636], [6.038, 1.677, 6.489], [5.76, 9.559, 4.504], [10.278, 2.268, 3.699], [5.643, 6.835, 2.849], [2.157, 1.96, 1.72], [0.484, 4.485, 6.117], [8.129, 6.899, 4.655]]}}, "structure_relaxed_by_dft": {"cubic_cell_side_angstrom": 10.902, "positions_angstrom": {"O": [[5.832, 3.366, 3.02], [4.765, 4.451, 9.978], [3.039, 3.864, 5.808], [6.572, 9.421, 6.156], [1.328, 5.868, 4.854], [6.504, 0.764, 4.938], [4.716, 9.595, 8.61], [4.227, 1.709, 5.439], [9.655, 3.782, 2.487], [9.858, 3.768, 10.62], [7.637, 4.972, 8.727], [1.64, 5.692, 7.274], [0.726, 8.018, 6.543], [0.168, 9.08, 1.837], [0.079, 10.655, 7.571], [7.475, 2.028, 1.803], [10.227, 1.862, 8.64], [2.362, 1.542, 8.605], [10.271, 1.904, 5.495], [4.602, 8.369, 3.107], [4.514, 5.779, 1.733], [6.01, 3.45, 5.712], [8.633, 9.518, 1.015], [2.071, 6.01, 0.092], [4.819, 9.801, 0.582], [10.778, 5.609, 9.342], [4.547, 10.865, 3.318], [6.681, 7.576, 8.042], [6.546, 7.581, 1.458], [8.942, 10.697, 5.966], [4.335, 5.406, 4.383], [7.109, 9.359, 10.047], [1.222, 7.029, 2.901], [3.192, 2.62, 3.166], [4.236, 9.876, 5.62], [6.392, 7.66, 4.446], [2.703, 8.428, 0.908], [2.306, 9.47, 3.79], [8.691, 7.175, 10.381], [9.702, 5.906, 4.008], [6.913, 10.129, 2.821], [0.253, 8.06, 10.253], [7.14, 5.548, 3.252], [7.903, 2.297, 6.909], [8.68, 8.084, 3.287], [3.05, 7.632, 5.556], [7.337, 5.594, 6.034], [4.624, 5.796, 7.297], [8.806, 7.804, 5.944], [9.652, 4.506, 6.413], [1.945, 0.738, 5.816], [10.715, 5.883, 1.159], [4.486, 2.488, 7.819], [3.653, 2.18, 0.354], [0.633, 1.538, 2.769], [2.426, 7.871, 8.808], [2.166, 3.973, 9.514], [2.534, 0.213, 1.692], [10.243, 10.459, 10.2], [6.327, 0.587, 7.897], [0.517, 3.708, 4.305], [9.164, 0.529, 3.324], [0.963, 2.093, 10.894], [7.652, 4.783, 0.67], [8.536, 9.77, 8.191], [1.379, 3.995, 1.727], [9.982, 8.017, 8.266], [2.135, 10.314, 9.853], [10.692, 9.177, 4.598], [1.047, 3.071, 7.044], [8.173, 2.917, 4.194], [4.561, 7.331, 10.213]], "Ta": [[0.234, 5.219, 3.095], [7.676, 3.899, 2.334], [9.919, 9.213, 6.625], [0.778, 7.11, 8.406], [9.527, 9.577, 2.73], [0.59, 0.74, 9.477], [4.491, 3.434, 4.283], [3.711, 2.923, 9.598], [3.52, 9.063, 9.916], [0.749, 4.254, 10.827], [1.383, 8.013, 4.629], [8.801, 5.349, 10.135], [3.291, 5.837, 6.022], [6.577, 9.589, 8.011], [1.001, 7.533, 0.947], [2.673, 2.135, 6.803]], "Ti": [[9.126, 8.992, 9.896], [7.991, 3.753, 5.834], [3.64, 9.73, 2.069], [9.638, 1.18, 6.971], [3.252, 0.029, 4.673], [6.7, 9.245, 0.943], [3.985, 5.855, 0.02], [7.335, 0.981, 3.291], [6.471, 5.937, 7.619], [5.993, 1.693, 6.525], [5.734, 9.503, 4.494], [10.239, 2.263, 3.696], [5.593, 6.779, 2.835], [2.152, 1.963, 1.72], [0.485, 4.47, 6.104], [8.093, 6.86, 4.616]]}}, "run_times": ["melt and quench on the learned potential PET-MAD-S 1.6 (with VASP's single points, to correct its pressure), 6 runs (104 atoms): 6,145 to 13,523 s each on 4 vCPUs (AMD EPYC, Intel Xeon).", "r²SCAN+rVV10 relaxation in VASP, 6 runs (104 atoms): 389 to 1,307 s each on 16 vCPUs (AMD EPYC, Intel Xeon).", "r²SCAN response to a field in VASP, 4 runs (104 atoms): 1,064 to 2,520 s each on 16 vCPUs (AMD EPYC).", "r²SCAN+rVV10 force constants in VASP, 4 runs (104 atoms): 626 to 996 s each on 16 vCPUs (AMD EPYC).", "r²SCAN+rVV10 elastic constants in VASP, 5 runs (104 atoms): 950 to 1,545 s each on 16 vCPUs (AMD EPYC).", "HSE06 levels in VASP, 4 runs (104 atoms): 251 to 397 s each on 16 vCPUs (AMD EPYC).", "r²SCAN optical spectrum in VASP, 4 runs (104 atoms): 522 to 839 s each on 16 vCPUs (AMD EPYC, Intel Xeon).", "r²SCAN+rVV10 elastic constants in VASP, with no result: 1,090 s on 16 vCPUs (AMD EPYC)."]}